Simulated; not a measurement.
{"formula": "MgHg4Te5", "space_group": "P3m1", "property": "dielectric response", "method": {"name": "r²SCAN perturbation theory for the field, and r²SCAN+rVV10 finite displacements for the vibrations, at 0 K", "program": "dft", "known_error": "In our tests against measurements, in r²SCAN, electronic permittivities were typically 5% off (81 crystals)."}, "notes": ["HSE06, or a U, can also open a gap in a crystal that is really a metal, and an insulator's response then doesn't apply to it."], "caution": "The crystal's structure or ground state is in some doubt; see the notes after the results.", "structure": {"cell": {"a": 4.6, "c": 37.673}, "sites": [["Mg", "1a", 0, 0, 0], ["Mg", "1a", 0, 0, 0.1981], ["Hg", "1a", 0, 0, 0.397], ["Hg", "1a", 0, 0, 0.5982], ["Hg", "1a", 0, 0, 0.7995], ["Hg", "1b", "1/3", "2/3", 0.0978], ["Hg", "1b", "1/3", "2/3", 0.2962], ["Hg", "1b", "1/3", "2/3", 0.4976], ["Hg", "1b", "1/3", "2/3", 0.6989], ["Hg", "1b", "1/3", "2/3", 0.8998], ["Te", "1a", 0, 0, 0.1237], ["Te", "1a", 0, 0, 0.3218], ["Te", "1a", 0, 0, 0.5231], ["Te", "1a", 0, 0, 0.7243], ["Te", "1a", 0, 0, 0.9255], ["Te", "1b", "1/3", "2/3", 0.0225], ["Te", "1b", "1/3", "2/3", 0.2208], ["Te", "1b", "1/3", "2/3", 0.4224], ["Te", "1b", "1/3", "2/3", 0.6237], ["Te", "1b", "1/3", "2/3", 0.8247]], "relaxed_in": "r²SCAN+rVV10", "starting_structure": "a calculated one from the Alexandria database"}, "values": {"static_permittivity": null, "electronic_permittivity": null, "ionic_permittivity": null, "refractive_index": null, "principal_refractive_indices": null, "birefringence": null, "reflectance_below_the_gap": null, "electronic_polarisability_Å3_per_formula_unit": null, "static_permittivity_tensor": null, "electronic_permittivity_tensor": null, "born_charges_e": null, "infrared_active_frequencies_cm-1": null, "permittivity_that_each_adds": null, "other_optical_frequencies_cm-1": null, "highest_polar_longitudinal_frequency_cm-1": null}, "ground_state": {"method": "r²SCAN+rVV10", "program": "dft", "energy_above_hull_meV_per_atom": 11, "magnetic_order": "none"}, "notes_on_the_results": {"notes": ["No permittivity is given. In r²SCAN+rVV10 the crystal has no gap, so it screens a steady field completely.", "The crystal has no gap in r²SCAN+rVV10, and a separate run found one of 0.29 eV in HSE06. Band gap in HSE06, with spin–orbit coupling: none, or under 0.05 eV, against 0.29 eV without it.", "The remaining notes are on the crystal's structure and ground state.", "The ground state's bands, in r²SCAN+rVV10, touch or overlap only slightly, and that functional can close a real gap."]}}